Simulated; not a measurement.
{"formula": "MgFePt6", "space_group": "P4/mmm", "property": "magnetic ground state among collinear orders", "method": {"name": "r²SCAN", "program": "dft", "known_error": "On metals of V to Ni other than oxides and halides in our tests, it told rightly whether a magnet has a net moment or is an antiferromagnet in 82 of 96, made strong magnets' net moments 14% too large on average, and gave moments to 13 of 22 that have no magnetic order. Its competing phases and elements may have used one too. Put on one zero, their energies agreed within 0.13 meV per atom in nine of ten, but about one magnetic run in fifty ended in another state."}, "notes": ["The moments are spins alone, and a site's is that within a sphere whose radius is about 0.4 of its atom's shortest bond.", "A label such as Pt1 counts that element's sites, in the structure's order.", "The values with spin–orbit coupling rest on a further run, with no atom moved and the spins started along c. All the others leave it out.", "The polarisation is averaged over about 0.1 eV.", "Moments that are too large can reverse the polarisation's sign, as they do in iron.", "In our tests r²SCAN made most magnetic metals' net moments too large, a few by over half. A weak moment can be several times too large, and even a large one may not be real."], "caution": "Some of these results are doubtful; see the notes after them.", "values": {"magnetic_order": "ferromagnetic", "kind_of_order_is_decided_in_this_method": true, "net_moment_μB_per_formula_unit": 4.73, "magnetisation_T": 0.46, "site_moments_μB": {"Fe": 3.56, "Pt1": 0.16, "Pt2": 0.27, "Pt3": 0.24}, "spin_polarisation_at_fermi_level_percent": 17, "with_spin_orbit": {"sizes_of_spin_moments_μB": {"Fe": 3.54, "Pt": {"from": 0.12, "to": 0.24}}, "net_spin_moment_μB_per_formula_unit": 4.56}, "without_it_on_the_same_k_points": {"sizes_of_spin_moments_μB": {"Fe": 3.56, "Pt": {"from": 0.12, "to": 0.24}}, "net_spin_moment_μB_per_formula_unit": 4.58}, "list_of_orders": [{"order": "parallel spins", "energy_meV_per_magnetic_atom": 0}, {"order": "spins opposed in none of the Fe–Fe pairs at 3.91 Å and half at 7.80 Å", "energy_meV_per_magnetic_atom": 29}, {"order": "spins opposed in half of the Fe–Fe pairs at 3.91 Å and all at 7.80 Å", "energy_meV_per_magnetic_atom": 43}, {"order": "spins opposed in half of the Fe–Fe pairs at 3.91 Å and none at 7.80 Å", "energy_meV_per_magnetic_atom": 43}, {"order": "spins opposed in all of the Fe–Fe pairs at 3.91 Å and none at 7.80 Å", "energy_meV_per_magnetic_atom": 47}]}, "structure": {"cell": {"a": 3.91, "c": 7.801}, "sites": [["Mg", "1a", 0, 0, 0], ["Fe", "1b", 0, 0, 0.5], ["Pt", "1c", 0.5, 0.5, 0], ["Pt", "1d", 0.5, 0.5, 0.5], ["Pt", "4i", 0, 0.5, 0.2563]], "relaxed_in": "r²SCAN", "starting_structure": "a calculated one from the Open Quantum Materials Database"}, "ground_state": {"method": "r²SCAN", "program": "dft", "energy_above_hull_meV_per_atom": 0}, "notes_on_the_results": {"notes": ["By their coarse meshes of k-points, the list's energies can be several meV off.", "This is the lowest state found from eight collinear starts. The list's distances and energies, per Fe, are from rougher runs with fewer k-points, on the structure relaxed from parallel spins. With the two compared states relaxed and with the full k-points, the best other state lies 29 meV per Fe higher. The list leaves out further states, from +58 up."]}}